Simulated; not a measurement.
{"formula": "Y2Ti4Al3C3", "space_group": "C2/c", "property": "orbital make-up of the electronic states", "method": {"name": "r²SCAN, with Löwdin's projections of the states", "program": "our DFT code", "known_error": "In our tests on 61 crystals, our DFT code and VASP agreed within 0.05 eV on a centre and 1 point on a share nine times in ten, but another choice of orbitals often changes a share by 10 to 60% of itself, and typically moves a centre by 0.1 eV, or by 0.3 for an early metal's d and 0.7 for a metal's p."}, "notes": ["Our DFT code projects the states on free atoms' orbitals, made orthogonal by Löwdin's method, and our own script averages over energy, so counts and shares are approximate.", "A shell's centre is the mean energy of the middle 80% of its filled states, over all its element's atoms, and its marks are the means around their 10% and 90% points. Its count includes its share of the bonds, so a formally empty shell has one too.", "Energies are from the Fermi level, and states are counted down to −17 eV. A shell may have gaps between its marks, so its centre is a mean and needn't be a level. Weight in a distant band can pull a mark far out, and the centre too.", "Densities of states are of both spins, and are converged to about 5%, except beside narrow peaks and in dips. Those at the Fermi level are averaged over about 0.1 eV, so beside a steep edge they take in its tail.", "The rest of the states lies in shells that aren't named, such as most elements' outer s, or in no orbital, as between the atoms. Most metals' empty p shells aren't projected on, so their neighbours' counts and shares take in part of that weight.", "The d shell of Y is wide enough to take in part of the neighbours' states, so its weight in the filled states and at the Fermi level can be too high."], "structure": {"cell": {"a": 9.614, "b": 5.56, "c": 14.356, "beta": 103.1}, "sites": [["Y", "8f", 0.0424, 0.0815, 0.8848], ["Ti", "8f", 0.1085, 0.4072, 0.0762], ["Ti", "8f", 0.2291, 0.4207, 0.4238], ["Al", "4e", 0, 0.4234, 0.25], ["Al", "8f", 0.2466, 0.162, 0.2502], ["C", "4c", 0.25, 0.25, 0], ["C", "8f", 0.0885, 0.2654, 0.5001]], "relaxed_in": "r²SCAN", "starting_structure": "a calculated one from the Open Quantum Materials Database"}, "values": {"filled_shells": {"Y 4d": {"electrons_per_atom": 2.1, "centre_eV": null, "lower_mark_eV": null, "upper_mark_eV": -0.5}, "Ti 3d": {"electrons_per_atom": 2.7, "centre_eV": -2.21, "lower_mark_eV": null, "upper_mark_eV": -0.5}, "Al 3p": {"electrons_per_atom": 2.5, "centre_eV": -2.6, "lower_mark_eV": null, "upper_mark_eV": -0.7}, "C 2p": {"electrons_per_atom": 3.3, "centre_eV": -2.98, "lower_mark_eV": -4.2, "upper_mark_eV": -1.9}}, "states_at_the_fermi_level_per_eV_per_atom": 0.38, "mean_states_per_eV_per_atom_in_ranges_from_the_fermi_level": {"−1.5 to 0 eV": 0.5, "−0.3 to 0 eV": 0.28, "0 to 0.3 eV": 0.42, "0 to 1.5 eV": 0.57}, "shares_at_the_fermi_level_percent": {"Ti 3d": 62, "Y 4d": 19, "Al 3p": 10, "C 2p": 4, "the rest": 6}, "states_at_the_fermi_level_per_eV_per_atom_of_its_element": {"Y 4d": 0.43, "Ti 3d": 0.7, "Al 3p": 0.15, "C 2p": 0.059}}, "ground_state": {"method": "r²SCAN", "program": "our DFT code", "energy_above_hull_meV_per_atom": 16, "magnetic_order": "none"}, "notes_on_the_results": {"notes": ["Part of Y 4d lies far down, among the s bands, which pull its lower mark down to −7.9 eV, and can pull its centre too, which comes out at −2.55 eV, so neither is given as a value.", "Part of Ti 3d lies far down, among the s bands, which pull its lower mark down to −6.0 eV, so that isn't given as a value.", "Part of Al 3p lies far down, among the s bands, which pull its lower mark down to −6.3 eV, so that isn't given as a value.", "Within 1.5 eV of the Fermi level the density of states, per eV and atom and averaged over about 0.1 eV, is highest (0.76) at −0.75 eV. It stays above half of that from −1.83 to −0.33 eV, which reaches beyond those 1.5 eV. Within 1.5 eV of the Fermi level it is lowest (0.25) at −0.20 eV."]}, "run_times": {"this_property": ["Our DFT code, r²SCAN single point with density of states (24 atoms, 8×8×8 k-mesh, 14×14×14 k-mesh for the density of states): 3.0 min on 16 vCPUs (AMD EPYC)."]}}